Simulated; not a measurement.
{"formula": "Y6Ag5Ge", "space_group": "Cmmm", "property": "Bader charges", "method": {"name": "r²SCAN, with Bader's analysis of the density", "program": "our DFT code", "known_error": "In our tests on over 100 crystals, our DFT code's and VASP's mean charges of an element differed by 0.01 e in the median, and by about 0.3 e at most, in perchlorates, where our DFT code's match a calculation with all the electrons."}, "notes": ["Sites are numbered by element in the order of the structure's list, and are given only where an element's atoms differ by 0.05 e or more.", "A Bader charge is not an oxidation state: in a salt it's usually smaller, and in an alloy it also counts how the atoms share the space.", "Our own script averages the atoms' charges, and gives any maximum of the density on a bond between two like atoms of a non-metal or metalloid to those atoms.", "Electrons between the atoms, as in an electride, count as an atom's unless the density has a maximum there."], "structure": {"cell": {"a": 5.088, "b": 15.421, "c": 7.223}, "sites": [["Y", "4k", 0, 0, 0.2559], ["Y", "8n", 0, 0.3355, 0.2494], ["Ag", "2b", 0.5, 0, 0], ["Ag", "4i", 0, 0.1664, 0], ["Ag", "4j", 0, 0.1761, 0.5], ["Ge", "2c", 0.5, 0, 0.5]], "relaxed_in": "r²SCAN", "starting_structure": "a calculated one from the Alexandria database"}, "values": {"mean_charges_e": {"Y": 1.6, "Ag": -1.53, "Ge": -1.93}, "charges_of_unlike_sites_e": {"Ag1": -1.49, "Ag2": -1.62, "Ag3": -1.47}, "mean_basin_volumes_Å3": {"Y": 17.0, "Ag": 29.8, "Ge": 32.3}}, "ground_state": {"method": "r²SCAN", "program": "our DFT code", "energy_above_hull_meV_per_atom": 36, "magnetic_order": "none"}, "run_times": {"this_property": ["Our DFT code, r²SCAN single point with Bader charges (12 atoms, 320 k-points): 14 s on 16 vCPUs (AMD EPYC)."]}}